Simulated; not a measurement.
{"formula": "Ti2VS6", "space_group": "P-1", "property": "one free layer's structure and bands, and the energy to peel it off the crystal", "method": {"name": "r²SCAN+rVV10, with HSE06 for the gap that is marked so", "program": "dft", "known_error": "Layers with moments or a Hubbard U are all but untested against measurement, and in our tests of r²SCAN+rVV10 on others its exfoliation energies lay within the wide scatter of measurements for three crystals and 35% under the one measurement for a fourth, the gaps of 11 monolayers were on average a fifth narrower than tunnelling spectra give on a substrate (which itself narrows them), and the ionisation energies of three dichalcogenides were within 0.15 eV of the usual values on a substrate, so that with the narrow gaps their affinities came out 0.4 to 0.6 eV too large, while wide-gap BN's ionisation energy was 1.5 eV too small. Those tests were all without HSE06."}, "notes": ["Here k is in the reciprocal vectors of the layer's cell.", "The layer's values leave out spin–orbit coupling.", "The free layer keeps the order of spins that it has within the crystal, and no other was tried.", "The shortest contact between the crystal's layers is S–S.", "The layer was relaxed with about 14 Å of vacuum between its images, keeping its symmetry, and wasn't tested for distortions or unstable vibrations. Its cell is converged to about 0.3% by its stress, with any steps made between relaxations in fixed cells.", "The space group and the ground state are the bulk crystal's, as are the sizes of the errors in the later notes, though their warnings about the method hold for the layer too.", "The remaining notes are on the crystal's structure and ground state.", "r²SCAN+rVV10 can give a metal moments that are too large, or that the real one lacks, and can choose the wrong order."], "caution": "Some of these results are doubtful; see the notes after them.", "values": {"exfoliation_energy_meV_per_Å2": 22.0, "exfoliation_energy_meV_per_atom": 72, "exfoliation_energy_from_a_better_stacking_meV_per_Å2": 22.2, "layer_band_gap_eV": 0.06, "layer_gap_is_direct": null, "layer_least_direct_gap_within_one_spin_eV": 0.06, "layer_least_direct_gap_at": "Γ", "layer_band_gap_hse06_eV": 0.58, "layer_ionisation_energy_eV": 6.05, "layer_electron_affinity_eV": 6.0, "layer_magnetic_order": "ferromagnetic", "layer_net_moment_μB_per_formula_unit": 1.0, "layer_thickness_between_outermost_nuclei_Å": 2.93, "layer_strain_when_freed_percent": 0.0, "layer_spacing_in_the_crystal_Å": 5.76, "shortest_contact_between_layers_Å": 3.44}, "structure": {"free_layer": {"layer_group_in_its_standard_setting": "p-1", "cell": {"a": 6.741, "b": 8.891, "gamma": 101.3}, "columns": ["element", "x", "y", "height_Å", "moment_within_its_sphere_μB"], "atoms": [["Ti", 0.577, 0.3188, -0.046, 0.04], ["Ti", 0.9059, 0.6594, -0.005, 0.03], ["Ti", 0.0941, 0.3406, 0.005, 0.03], ["Ti", 0.423, 0.6812, 0.046, 0.04], ["V", 0.7764, 0.0077, -0.001, 0.96], ["V", 0.2236, 0.9924, 0.001, 0.96], ["S", 0.025, 0.1056, -1.463, -0.06], ["S", 0.8636, 0.4453, -1.433, -0.02], ["S", 0.36, 0.4423, -1.423, -0.02], ["S", 0.6949, 0.7797, -1.412, -0.03], ["S", 0.1947, 0.7834, -1.411, -0.04], ["S", 0.5281, 0.1034, -1.368, -0.04], ["S", 0.4719, 0.8966, 1.368, -0.04], ["S", 0.8053, 0.2166, 1.411, -0.04], ["S", 0.3051, 0.2203, 1.412, -0.03], ["S", 0.64, 0.5577, 1.423, -0.02], ["S", 0.1364, 0.5547, 1.433, -0.02], ["S", 0.975, 0.8944, 1.463, -0.06]], "relaxed_in": "r²SCAN+rVV10"}, "bulk_crystal": {"cell": {"a": 6.671, "b": 6.741, "c": 8.183, "alpha": 90.27, "beta": 107.27, "gamma": 104.8}, "sites": [["Ti", "2i", 0.1617, 0.4073, 0.1598], ["Ti", "2i", 0.1761, 0.9216, 0.1823], ["V", "2i", 0.4928, 0.7244, 0.4934], ["S", "2i", 0.1061, 0.901, 0.8601], ["S", "2i", 0.1101, 0.4046, 0.862], ["S", "2i", 0.225, 0.4317, 0.478], ["S", "2i", 0.2383, 0.9326, 0.475], ["S", "2i", 0.4442, 0.2364, 0.1981], ["S", "2i", 0.447, 0.7354, 0.2017]], "relaxed_in": "r²SCAN+rVV10", "starting_structure": "a calculated one from the Alexandria database"}}, "ground_state": {"method": "r²SCAN+rVV10", "program": "dft", "energy_above_hull_meV_per_atom": 26, "magnetic_order": "ferromagnetic", "kind_of_order_is_decided_in_this_method": false}, "notes_on_the_results": {"notes": ["By an estimate from runs of rigid layers, the crystal would gain 0.2 meV/Å² by sliding its layers to another stacking.", "The layer's gap comes out indirect, with its valence top at Γ and its conduction bottom at a point near k = (0.07, 0.01), but by under 0.1 eV, too little for the method to settle.", "In HSE06, by the DFT code, at the same positions and without spin–orbit coupling, the layer's gap is 0.58 eV. The crystal's gap in HSE06 is 0.47 eV.", "r²SCAN can give a metal moments that the real one lacks, so the layer's may be false, and so may the gap that it has with them.", "The remaining notes are on the crystal's structure and ground state.", "The crystal's relaxation began in space group C2/m with 9 atoms in the primitive cell, and didn't keep that symmetry.", "The magnetic order is undecided, since an order that lay near or below parallel spins in rougher runs has no final run on this structure.", "The ground state's bands, in r²SCAN+rVV10, touch or overlap only slightly, and that functional can close a real gap."]}, "run_times": {"this_property": ["r²SCAN+rVV10 single point, 11 runs (spin-polarised): from 42 s (18 atoms, 63 k-points, cell with vacuum) to 6.7 min (36 atoms, 360 k-points) on 16 vCPUs, summing to 46 min.", "r²SCAN+rVV10 relaxation in a fixed cell, 4 runs (36 atoms, 30 k-points, spin-polarised, cell with vacuum): from 2.6 min (6 steps) to 3.1 min (7 steps) on 16 vCPUs (Intel Xeon), summing to 12 min.", "r²SCAN+rVV10 single point with band energies, 4 runs (18 atoms, 63 k-points, spin-polarised, cell with vacuum): from 47 s (bands at 45 k-points) to 77 s (bands at 155 k-points) on 16 vCPUs, summing to 4.3 min.", "HSE06 single point with band energies, 6 runs (18 atoms, spin-polarised): from 58 s (6 k-points, bands at 7 k-points, cell with vacuum) to 2.3 min (48 k-points, bands at 8 k-points) on 32 vCPUs, summing to 9.2 min.", "PBEsol+U single point, 12 runs (18 atoms, spin-polarised): from 11 s to 27 s (both of those: 4 k-points, cell with vacuum) on 4 vCPUs, summing to 4.0 min.", "PBEsol+U search for the lowest filling of the orbitals, 2 runs (18 atoms, spin-polarised, light settings): 1.8 min (12 k-points) and 3.5 min (4 k-points, cell with vacuum) on 4 vCPUs.", "Together these used 22 vCPU-hours."]}}